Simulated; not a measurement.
{"material": "amorphous Al₅₈Si₂₂Sr₂₀ oxide", "family": "amorphous high-κ oxides", "design": {"base": "Al", "second": "Si", "second_percent": 22, "third": "Sr", "third_percent": 20, "fourth": null, "fourth_percent": 0, "nitrogen": 0}, "nominal_atomic_percent": {"Al": 23.11, "O": 60.16, "Si": 8.76, "Sr": 7.97}, "method": "One cell of this glass, which learned potentials quenched from the melt and DFT then relaxed. One cell's values scatter about the glass's. Springs kept the hot anions from pairing. So fast a quench leaves more disorder than a real glass has, and the composition may really crystallise or unmix. VASP then calculated the cells in r²SCAN+rVV10 at one k-point, without spin. A learned potential proposes how the ions follow a strain or a field, and directions in which it slides are pinned. That can leave one cell's modulus a fifth too high. The moduli are Voigt's averages, an upper bound. Neighbours are counted within 1.32 times the cation's usual distance to its three nearest anions, and their means are over the cations. The mean bond length averages each kind of bond's median. The formation energy is from the elements' crystals and molecules, with no correction. The electrons' responses are plain r²SCAN's. The spectrum is of independent electrons on a finer mesh, with the empty bands raised by HSE06's shift. Tauc's line is fitted where α is 30,000 to 200,000 per cm, and no gap is given where it ends well below the cells' lowest transitions. The index is at 633 nm, from ε∞ in a finite field, with that spectrum's dispersion.", "check_against_measurements": {"summary": "Against measurements on dense films and bulk glasses of oxides and oxynitrides, this method's mean error, and its root-mean-square error in a change, were: density 1% low and 5% (45 cases); Young's modulus 18% low and 21% (29 cases); index 1% high and 3% (34 cases); dielectric constant κ 3% low and 37% (76 cases); Tauc gap 13% low and 23% (31 cases, and 1 with no value). Over amorphous materials of all sorts, they were 1% high and 2% for 50 bond lengths, and 1% high and 13% for 53 coordination numbers. No formation energy or thermal conductivity was compared.", "properties": {"density": {"bar": "met", "least_change_taken_as_resolved": "12%"}, "Young's modulus": {"bar": "missed, with an error in a change of 21% (23% among films), against a bar of 11% and 64% for predicting no change", "least_change_taken_as_resolved": "26%"}, "refractive index": {"bar": "missed, with an error in a change of 4.1% among films, against a bar of 3.5% and 19% for predicting no change", "least_change_taken_as_resolved": "7%"}, "dielectric constant κ": {"bar": "missed, with an error in a change of 37% (45% among films), against a bar of 15% and 90% for predicting no change", "least_change_taken_as_resolved": "57%"}, "Tauc gap": {"bar": "missed, with an error in a change of 23%, against a bar of 9% and 39% for predicting no change", "least_change_taken_as_resolved": "26%"}, "mean bond length": {"bar": "missed, with an error in a change of 2.7% among films, against a bar of 2% and 22% for predicting no change", "least_change_taken_as_resolved": "4%"}, "mean coordination number": {"bar": "missed, with an error in a change of 13% (15% among films), against a bar of 10% and 69% for predicting no change", "least_change_taken_as_resolved": "17%"}}}, "atoms_in_the_cell": {"Al": 24, "O": 62, "Si": 9, "Sr": 8}, "density_g_per_cm3": 3.226, "youngs_modulus_gpa": 101.175, "mean_coordination": 4.927, "mean_bond_length_angstrom": 2.034, "formation_energy_ev_per_atom": -3.225, "bulk_modulus_gpa": 70.433, "shear_modulus_gpa": 40.13, "failures": [], "structure_from_the_learned_potential": {"cubic_cell_side_angstrom": 11.008, "positions_angstrom": {"Al": [[4.659, 0.121, 8.319], [4.152, 8.304, 9.763], [8.947, 3.751, 9.617], [4.052, 10.576, 5.312], [2.106, 10.443, 9.757], [10.649, 4.35, 0.525], [7.956, 10.134, 1.195], [4.522, 5.65, 10.748], [1.452, 3.856, 2.652], [2.427, 2.388, 4.671], [5.733, 2.98, 4.564], [6.862, 0.528, 6.254], [3.02, 0.701, 2.686], [2.207, 9.116, 1.24], [10.609, 7.6, 0.748], [2.073, 6.304, 1.082], [6.242, 8.799, 3.508], [0.708, 4.391, 8.378], [6.227, 7.184, 0.834], [1.813, 9.545, 7.335], [7.284, 6.034, 4.945], [10.521, 9.903, 10.246], [8.808, 9.822, 4.351], [1.129, 5.304, 5.433]], "O": [[0.649, 8.96, 0.446], [8.663, 5.9, 3.838], [6.312, 4.664, 4.489], [5.7, 2.442, 0.328], [9.514, 10.52, 8.875], [7.306, 8.867, 0.083], [7.72, 4.531, 8.645], [4.48, 0.604, 1.82], [5.981, 2.53, 2.878], [5.146, 0.109, 6.602], [5.542, 8.01, 2.155], [0.498, 10.241, 6.289], [2.32, 7.66, 2.211], [3.146, 0.73, 4.451], [5.139, 9.584, 8.953], [1.546, 2.858, 8.723], [0.854, 1.779, 5.357], [4.458, 4.174, 9.836], [2.025, 5.544, 8.442], [2.622, 4.911, 1.925], [1.926, 10.419, 2.347], [4.073, 3.039, 5.191], [0.275, 6.416, 4.378], [5.74, 5.983, 7.503], [9.696, 8.091, 10.26], [5.153, 9.834, 4.275], [7.822, 9.498, 2.917], [4.883, 1.81, 8.806], [1.766, 4.076, 4.401], [7.865, 6.491, 0.356], [2.87, 10.854, 8.244], [6.936, 2.097, 5.489], [10.126, 0.033, 4.232], [9.613, 8.288, 4.796], [3.017, 9.35, 5.987], [9.304, 2.276, 8.797], [3.112, 6.694, 10.768], [9.562, 10.522, 0.641], [0.377, 6.043, 0.622], [0.851, 3.073, 0.278], [5.444, 7.144, 10.229], [0.855, 9.507, 8.958], [10.038, 7.661, 2.364], [2.066, 2.189, 2.791], [7.401, 0.703, 7.897], [2.68, 6.083, 6.045], [10.458, 4.667, 9.556], [7.81, 7.284, 8.717], [3.157, 1.997, 10.694], [1.064, 7.801, 7.042], [6.37, 7.459, 4.68], [8.994, 3.656, 0.333], [8.135, 5.956, 6.506], [10.753, 3.944, 2.316], [3.168, 9.472, 10.792], [3.358, 7.794, 8.202], [7.739, 10.119, 5.681], [9.677, 1.067, 6.646], [1.027, 0.66, 10.434], [7.13, 0.614, 1.432], [5.48, 5.547, 1.226], [0.15, 4.602, 6.711]], "Si": [[1.618, 2.202, 10.193], [7.273, 5.89, 7.914], [5.807, 1.467, 1.659], [2.273, 6.816, 7.492], [8.113, 7.683, 10.294], [10.871, 0.567, 5.635], [8.965, 0.84, 8.169], [4.587, 2.59, 10.186], [9.871, 6.98, 3.805]], "Sr": [[7.51, 4.369, 1.978], [4.098, 4.149, 7.398], [10.766, 1.263, 1.839], [4.297, 6.048, 3.36], [5.412, 8.368, 6.792], [1.302, 8.799, 4.29], [9.751, 8.482, 7.342], [8.999, 3.481, 6.247]]}}, "structure_relaxed_by_dft": {"cubic_cell_side_angstrom": 11.01, "positions_angstrom": {"Al": [[4.656, 0.124, 8.323], [4.148, 8.299, 9.768], [8.938, 3.758, 9.648], [4.067, 10.584, 5.309], [2.1, 10.426, 9.743], [10.656, 4.354, 0.532], [7.97, 10.131, 1.207], [4.52, 5.657, 10.761], [1.478, 3.857, 2.645], [2.44, 2.383, 4.663], [5.744, 2.976, 4.563], [6.866, 0.526, 6.265], [3.025, 0.694, 2.678], [2.204, 9.124, 1.237], [10.609, 7.602, 0.732], [2.071, 6.308, 1.069], [6.243, 8.8, 3.509], [0.701, 4.391, 8.374], [6.227, 7.198, 0.84], [1.818, 9.556, 7.318], [7.281, 6.039, 4.944], [10.53, 9.905, 10.244], [8.808, 9.83, 4.369], [1.124, 5.289, 5.422]], "O": [[0.656, 8.957, 0.426], [8.652, 5.921, 3.831], [6.311, 4.664, 4.487], [5.695, 2.433, 0.328], [9.518, 10.521, 8.887], [7.309, 8.864, 0.103], [7.729, 4.539, 8.65], [4.485, 0.589, 1.811], [5.988, 2.522, 2.88], [5.15, 0.106, 6.609], [5.532, 8.022, 2.158], [0.51, 10.252, 6.275], [2.317, 7.663, 2.203], [3.144, 0.718, 4.443], [5.133, 9.591, 8.965], [1.539, 2.859, 8.718], [0.875, 1.787, 5.359], [4.454, 4.18, 9.847], [2.014, 5.547, 8.43], [2.634, 4.912, 1.896], [1.905, 10.433, 2.334], [4.086, 3.019, 5.188], [0.273, 6.407, 4.373], [5.72, 5.966, 7.507], [9.693, 8.092, 10.252], [5.182, 9.869, 4.269], [7.827, 9.498, 2.93], [4.872, 1.813, 8.807], [1.798, 4.079, 4.39], [7.865, 6.486, 0.354], [2.867, 10.858, 8.234], [6.944, 2.098, 5.497], [10.108, 0.061, 4.246], [9.63, 8.3, 4.791], [3.039, 9.35, 5.981], [9.3, 2.281, 8.827], [3.111, 6.706, 10.759], [9.575, 10.507, 0.647], [0.376, 6.046, 0.603], [0.829, 3.056, 0.269], [5.446, 7.145, 10.237], [0.852, 9.496, 8.937], [10.05, 7.66, 2.352], [2.092, 2.194, 2.779], [7.405, 0.726, 7.906], [2.679, 6.075, 6.032], [10.454, 4.665, 9.553], [7.79, 7.292, 8.719], [3.145, 2.002, 10.696], [1.082, 7.814, 7.013], [6.353, 7.459, 4.679], [8.994, 3.676, 0.359], [8.121, 5.971, 6.511], [10.783, 3.953, 2.314], [3.161, 9.472, 10.788], [3.365, 7.792, 8.2], [7.751, 10.115, 5.711], [9.698, 1.081, 6.674], [1.021, 0.645, 10.419], [7.144, 0.609, 1.429], [5.47, 5.563, 1.239], [0.146, 4.589, 6.704]], "Si": [[1.604, 2.193, 10.187], [7.257, 5.896, 7.92], [5.815, 1.458, 1.658], [2.281, 6.821, 7.479], [8.108, 7.685, 10.296], [10.879, 0.584, 5.641], [8.971, 0.843, 8.188], [4.579, 2.593, 10.191], [9.875, 6.986, 3.8]], "Sr": [[7.492, 4.393, 1.986], [4.081, 4.124, 7.399], [10.787, 1.236, 1.855], [4.279, 6.052, 3.389], [5.427, 8.374, 6.81], [1.312, 8.787, 4.296], [9.783, 8.471, 7.355], [8.954, 3.483, 6.357]]}}, "run_times": ["melt and quench on the learned potential PET-MAD-S 1.6, 6 runs (98 to 105 atoms): 3,847 to 4,562 s each on 4 vCPUs (Intel Xeon).", "r²SCAN+rVV10 relaxation in VASP, 6 runs (98 to 105 atoms): 353 to 1,071 s each on 16 vCPUs (AMD EPYC, Intel Xeon).", "r²SCAN response to a field in VASP, 4 runs (98 to 103 atoms): 1,012 to 1,954 s each on 16 vCPUs (AMD EPYC, Intel Xeon).", "r²SCAN+rVV10 force constants in VASP, 4 runs (98 to 103 atoms): 470 to 804 s each on 16 vCPUs (AMD EPYC, Intel Xeon).", "r²SCAN+rVV10 elastic constants in VASP, 6 runs (98 to 105 atoms): 676 to 1,190 s each on 16 vCPUs (AMD EPYC, Intel Xeon).", "HSE06 levels in VASP, 4 runs (98 to 103 atoms): 92 to 159 s each on 16 vCPUs (Intel Xeon).", "r²SCAN optical spectrum in VASP, 4 runs (98 to 103 atoms): 391 to 668 s each on 16 vCPUs (AMD EPYC, Intel Xeon)."]}